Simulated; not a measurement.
{"material": "amorphous Si₆₃Ta₃₀Y₇ oxide", "family": "silicate, aluminate and oxynitride glasses", "design": {"Al": 0, "Mg": 0, "Sr": 0, "La": 0, "Y": 7, "Sc": 0, "Ta": 30, "Ti": 0, "nitrogen": 0}, "nominal_atomic_percent": {"Si": 20.23, "Ta": 9.63, "Y": 2.25, "O": 67.9}, "method": "A learned potential (a NEP fitted to r²SCAN) cooled 16 melts of about 401 atoms from 3814 K at 7 K/ps in LAMMPS. Anions were kept from pairing in the melts, and any percentage of N in the name is of the anions. The densities and neighbours are the potential's, at 300 K, over the 16 that stayed amorphous. The mean coordination counts the anions around a cation, which lie within 2.1 Å of Si, 2.6 Å of Ta and 3 Å of Y. The neighbours are counted in the same way. The rest are means over small cells, which the potential quenched faster. r²SCAN in the DFT code relaxed the atoms without spin, in a cell whose volume the potential had set, and HSE06 was run on the result. A gap lies between a cell's highest filled and lowest empty levels at Γ, so tail and defect states count. The formation energy is from the elements' crystals and O₂ and N₂ molecules, with no correction. The quench is many orders of magnitude faster than any real melt's, and the glass has no hydrogen or pores, so a deposited film may be denser or lighter. This composition may crystallise or unmix when it is really melted.", "check_against_measurements": {"summary": "This method's density was compared with 56 measurements on bulk silicate, aluminate and oxynitride glasses, of which 23 were new after the potential's last refit. It was 4% low on average and 11% low at worst, in the only glass with Ta, and a change between two glasses was off by 3.7% (root mean square). Only one glass had Ti, and every one with nitrogen also had Mg, Sr, Sc, Y or La. The number density is the same quantity over the known mean mass, so it has the same errors. No deposited film was compared, and nor was any gap, formation energy or coordination number.", "properties": {"density": {"bar": "met", "least_change_taken_as_resolved": "8%"}, "number density": {"bar": "met", "least_change_taken_as_resolved": "8%"}}}, "density_g_per_cm3": {"mean": 3.887, "standard_error": 0.025}, "atoms_per_nm3": {"mean": 65.046, "standard_error": 0.409}, "mean_coordination": {"mean": 4.535, "standard_error": 0.015}, "formation_energy_ev_per_atom": {"mean": -2.978, "standard_error": 0.007}, "r2scan_gap_ev": {"mean": 3.856, "standard_error": 0.182}, "hse06_gap_ev": {"mean": 4.972, "standard_error": 0.188}, "each_glass_density_g_per_cm3": [4.038, 3.868, 3.879, 3.823, 3.776, 3.843, 3.97, 3.87, 4.091, 3.911, 3.712, 4.018, 3.825, 3.798, 3.863, 3.9], "neighbours": {"Si": {"O": {"number": 4.002, "distance_angstrom": 1.626}}, "Ta": {"O": {"number": 5.281, "distance_angstrom": 1.964}}, "Y": {"O": {"number": 6.124, "distance_angstrom": 2.347}}}, "small_cells": {"asked": 6, "relaxed": 6, "with_hse06": 6, "whose_relaxation_ended_early": 0, "with_crystalline_order": 0}, "run_times": ["a learned potential's quench at 7 K/ps in LAMMPS, 4 melts to a run, 4 runs (402 atoms): 3,258 to 3,623 s each on 4 vCPUs (AMD EPYC).", "a learned potential's quench of 6 small cells in LAMMPS (81 atoms): 297 s on 4 vCPUs (AMD EPYC).", "r²SCAN relaxation, 6 runs (78 to 81 atoms): 41 to 71 s each on 16 vCPUs (AMD EPYC, Intel Xeon).", "r²SCAN single point, 6 runs (78 to 81 atoms): 7 to 16 s each on 16 vCPUs (AMD EPYC, Intel Xeon).", "HSE06 single point, 6 runs (78 to 81 atoms): 13 to 28 s each on 16 vCPUs (AMD EPYC, Intel Xeon)."]}